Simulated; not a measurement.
{"formula": "CaPtZn11", "space_group": "C2/m", "property": "optical response and colour of a metal", "method": {"name": "r²SCAN", "program": "dft", "known_error": "In our tests on 21 metals, its reflectance near 633 nm missed the measured one by 4 percentage points in the median, but by 19 to 28 in copper, TiN and AuAl₂, and in an earlier test by 38 in VN."}, "notes": ["The spectrum is that of independent particles, without local fields or spin–orbit coupling. The free electrons' damping isn't calculated, but taken as 0.1 eV. The transitions between bands are smeared by 0.1 eV, and their lifetimes, which would smooth peaks and dips, are left out.", "A reflectance is a flat surface's at normal incidence, and the colour is that of its mirror reflection in daylight. They and ε are means over polarisations. The film is free-standing and has that mean ε, and the sunlight is AM1.5G. The sphere is far smaller than the wavelength, and a value for a range is a mean over photon energy.", "The lowest plasmon is taken as the first energy at which ε₁ rises through zero with an ε₂ under 2, or under 5 if that zero is sharp. The strongest peak of energy loss can lie far higher. Over 8 eV ε₁ often grazes zero, so the plasmon can be many eV wide, and another zero could have counted. Its energy hasn't been tested against measurement."], "values": {"unscreened_plasma_energy_of_free_electrons_eV": 5.49, "least_unscreened_plasma_energy_over_polarisations_eV": 4.75, "polarisation_of_plasmon_and_onset": "in the direction in which the crystal conducts best", "lowest_plasmon_eV": 12.31, "interband_onset_eV": null, "reflectance_percent": {"450 nm": 64, "550 nm": 68, "633 nm": 71, "650 nm": 72}, "permittivity_at_633_nm": {"ε1": -15, "ε2": 19}, "interband_ε2": {"0.5 eV": 149, "0.75 eV": 83, "1 eV": 46, "1.25 eV": 33, "1.5 eV": 28, "2 eV": 19, "3 eV": 12, "5 eV": 5.2}, "plasmonic_quality_−ε1/ε2_at_633_nm": 0.76, "colour_CIELAB": {"L*": 86, "a*": 1, "b*": 4, "C*": 4}, "sunlight_absorbed_by_an_opaque_piece_percent": 26, "daylight_through_a_10_nm_film_percent": 22, "width_of_hyperbolic_range_eV": 0.0, "absorption_of_a_small_sphere_in_water_um2_per_um3": {"400 to 700 nm": 14, "700 to 1350 nm": 2.8}, "mean_interband_ε2_from_800_to_2500_nm": 60}, "structure": {"cell": {"a": 5.131, "b": 12.642, "c": 6.673, "beta": 111.61}, "sites": [["Ca", "2a", 0, 0, 0], ["Pt", "2c", 0, 0, 0.5], ["Zn", "2d", 0, 0.5, 0.5], ["Zn", "4e", 0.25, 0.25, 0], ["Zn", "8j", 0.1077, 0.3882, 0.2182], ["Zn", "8j", 0.1654, 0.1762, 0.3557]], "relaxed_in": "r²SCAN", "starting_structure": "a calculated one from the Alexandria database"}, "ground_state": {"method": "r²SCAN", "program": "dft", "energy_above_hull_meV_per_atom": 39, "magnetic_order": "none"}, "notes_on_the_results": {"notes": ["The free electrons' plasma energy is 5.49 eV (6.3 along a, 5.3 perpendicular to the ab plane and 4.7 along b). The plasmon is given for light polarised in the direction in which the crystal conducts best. With the transitions between bands, the lowest plasmon lies at 12.31 eV, where that polarisation's ε₁ rises through zero and ε₂, with the free electrons' part, is 0.96.", "For light polarised in the direction in which the crystal conducts best, the ε₂ of the transitions between bands is already over 1 at 0.3 eV, the lowest energy that is looked at, so no onset is given. A clear window, in which it stays under 1 just above the plasmon, is looked for only where the plasmon lies under 5 eV.", "At 633 nm, depending on the polarisation, the reflectance runs from 67 to 75%, a contrast of 9 points by the unrounded values.", "The absorption of a small sphere of it in water has no strong, clear peak between 0.5 and 5 eV, but rises to 95 μm² per μm³ by 5 eV. The sphere's plasmon needs ε₁ near −3.5 and a small ε₂."]}, "run_times": {"this_property": ["r²SCAN single point with independent-particle optics (13 atoms, 375 k-points, 153 bands, k·p interpolation between the k-points): 76 s on 16 vCPUs (AMD EPYC)."]}}